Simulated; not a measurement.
{"series": "Wet etching by H₂O₂, as an oxidant, with 3 further water molecules: Ge–SiH₃, with H or F on the centre", "what_changes": "the number of F groups on the centre", "about": "These values are gathered from the members' own records, and the series may have further members that aren't given here. A pair of members is compared in the methods that have both. The methods disagree on it if two put it in opposite orders, each by more than any stated margin, and it's otherwise too close to tell if one is within that margin. Signs are counted likewise. A percentage is null where the mean size is within the margin. Agreement between methods doesn't show that they're right.", "quantities": [{"quantity": "the free-energy barrier at 25 °C, in kJ/mol, as the largest rise from the separate reactants, their complex or an intermediate", "methods_and_checks": ["Each cluster is a free molecule, whose name gives the bond that breaks after a dash, or as atoms 1 and 2 of its SMILES, and one step's rate isn't a film's etch rate. The functionals' values are def2-TZVPD single points by PySCF 2.15.1, in SMD water unless another continuum is named, on B3LYP-D4's structures, which a learned potential proposed, and with B3LYP-D4's vibrations. Any CCSD(T) is Psi4 1.11's DLPNO, with MP2's correction to the basis limit and ωB97M-V's solvation. The separate reactants are the cluster alone, and the etchant with its waters, each at 1 mol/L but for water, which is pure. Every method's barrier is along the path whose top is the lowest found by ωB97M-V, though it may start from a minimum beside that path, and every method's highest free energy is on that same path, which needn't be the lowest by the other methods. These calculations missed their check against measurements. ωB97M-V's barriers are 13 kJ/mol (17%) off on average for molecules in water, and order 49 of 53 clearly different pairs rightly, but its differences are about as far off as the measured ones are large. Against films' etch rates it's 27 kJ/mol (30%) off for Si, Ge and their compounds, and 44 (54%) too low for metals' oxides. It orders only 24 of 35 clear pairs of films rightly, and wrongly makes nitride faster than silica in dilute HF, and Ge slower than Si in H₂O₂.", "In our oxidations by peroxides, ωB97M-V is on average 14 kJ/mol (about 12% of the barrier) above CCSD(T) at 100 highest saddles whose O–O is over 1.7 Å, by up to 49, but on average level with it at 292 shorter ones. So a barrier with a long O–O is probably too high, and its choice between two mechanisms with unlike O–O lengths is unreliable.", "The products' complex is the lowest oxidised form that was found, which may lie further steps beyond the last saddle."], "members": [{"member": "GeH₃–SiH₃", "note": "Oxidation in several steps.", "ωB97M-V": 137.8, "PBE0-D3(BJ)": 121.7, "r²SCAN-D4": 89.3, "LC-ωPBE-D3(BJ)": 157.1, "CCSD(T)": 142.2, "ωB97M-V in C-PCM": 141.8}, {"member": "GeH₂F–SiH₃", "note": "Oxidation in several steps. Its record lists a doubt.", "ωB97M-V": 108.6, "PBE0-D3(BJ)": 100.6, "r²SCAN-D4": 76.5, "LC-ωPBE-D3(BJ)": 123.5, "CCSD(T)": 116.2, "ωB97M-V in C-PCM": 111.5}, {"member": "GeHF₂–SiH₃", "note": "Oxidation in several steps.", "ωB97M-V": 76.9, "PBE0-D3(BJ)": 71.1, "r²SCAN-D4": 41.9, "LC-ωPBE-D3(BJ)": 109.3, "ωB97M-V in C-PCM": 77.5}, {"member": "GeF₃–SiH₃", "note": "Oxidation in several steps.", "ωB97M-V": 72.4, "PBE0-D3(BJ)": 50.4, "r²SCAN-D4": 28.3, "LC-ωPBE-D3(BJ)": 84.4, "ωB97M-V in C-PCM": 67.4}], "agreement": {"margin": 4.0, "all methods": {"on_each_member's_sign": {"agree": 4, "disagree": 0}, "on_each_pair's_order": {"agree": 6, "disagree": 0}}, "PBE0-D3(BJ) against ωB97M-V": {"on_each_member's_sign": {"agree": 4, "disagree": 0}, "on_each_pair's_order": {"agree": 6, "disagree": 0}, "mean_difference": -13.0, "mean_absolute_difference_as_percent_of_the_mean_size": 13.1, "mean_absolute_difference_in_changes_between_members_as_percent_of_their_mean_size": 24.9}, "r²SCAN-D4 against ωB97M-V": {"on_each_member's_sign": {"agree": 4, "disagree": 0}, "on_each_pair's_order": {"agree": 6, "disagree": 0}, "mean_difference": -39.9, "mean_absolute_difference_as_percent_of_the_mean_size": 40.4, "mean_absolute_difference_in_changes_between_members_as_percent_of_their_mean_size": 25.6}, "LC-ωPBE-D3(BJ) against ωB97M-V": {"on_each_member's_sign": {"agree": 4, "disagree": 0}, "on_each_pair's_order": {"agree": 6, "disagree": 0}, "mean_difference": 19.6, "mean_absolute_difference_as_percent_of_the_mean_size": 19.9, "mean_absolute_difference_in_changes_between_members_as_percent_of_their_mean_size": 28.8}, "ωB97M-V in C-PCM against ωB97M-V": {"on_each_member's_sign": {"agree": 4, "disagree": 0}, "on_each_pair's_order": {"agree": 6, "disagree": 0}, "mean_difference": 0.625, "mean_absolute_difference_as_percent_of_the_mean_size": 3.2, "mean_absolute_difference_in_changes_between_members_as_percent_of_their_mean_size": 12.9}, "CCSD(T) against ωB97M-V": {"on_each_member's_sign": {"agree": 2, "disagree": 0}, "on_each_pair's_order": {"agree": 1, "disagree": 0}, "mean_difference": 6.0, "mean_absolute_difference_as_percent_of_the_mean_size": 4.9, "mean_absolute_difference_in_changes_between_members_as_percent_of_their_mean_size": 11.0}}}, {"quantity": "the path's highest free energy above the separate reactants at 25 °C, in kJ/mol", "methods_and_checks": ["Each cluster is a free molecule, whose name gives the bond that breaks after a dash, or as atoms 1 and 2 of its SMILES, and one step's rate isn't a film's etch rate. The functionals' values are def2-TZVPD single points by PySCF 2.15.1, in SMD water unless another continuum is named, on B3LYP-D4's structures, which a learned potential proposed, and with B3LYP-D4's vibrations. Any CCSD(T) is Psi4 1.11's DLPNO, with MP2's correction to the basis limit and ωB97M-V's solvation. The separate reactants are the cluster alone, and the etchant with its waters, each at 1 mol/L but for water, which is pure. Every method's barrier is along the path whose top is the lowest found by ωB97M-V, though it may start from a minimum beside that path, and every method's highest free energy is on that same path, which needn't be the lowest by the other methods. These calculations missed their check against measurements. ωB97M-V's barriers are 13 kJ/mol (17%) off on average for molecules in water, and order 49 of 53 clearly different pairs rightly, but its differences are about as far off as the measured ones are large. Against films' etch rates it's 27 kJ/mol (30%) off for Si, Ge and their compounds, and 44 (54%) too low for metals' oxides. It orders only 24 of 35 clear pairs of films rightly, and wrongly makes nitride faster than silica in dilute HF, and Ge slower than Si in H₂O₂.", "In our oxidations by peroxides, ωB97M-V is on average 14 kJ/mol (about 12% of the barrier) above CCSD(T) at 100 highest saddles whose O–O is over 1.7 Å, by up to 49, but on average level with it at 292 shorter ones. So a barrier with a long O–O is probably too high, and its choice between two mechanisms with unlike O–O lengths is unreliable.", "The products' complex is the lowest oxidised form that was found, which may lie further steps beyond the last saddle."], "members": [{"member": "GeH₃–SiH₃", "ωB97M-V": 137.8, "PBE0-D3(BJ)": 121.7, "r²SCAN-D4": 89.3, "LC-ωPBE-D3(BJ)": 157.1, "CCSD(T)": 142.2, "ωB97M-V in C-PCM": 141.8}, {"member": "GeH₂F–SiH₃", "ωB97M-V": 108.6, "PBE0-D3(BJ)": 100.6, "r²SCAN-D4": 76.5, "LC-ωPBE-D3(BJ)": 123.5, "CCSD(T)": 116.2, "ωB97M-V in C-PCM": 111.5}, {"member": "GeHF₂–SiH₃", "ωB97M-V": 76.9, "PBE0-D3(BJ)": 71.1, "r²SCAN-D4": 41.9, "LC-ωPBE-D3(BJ)": 109.3, "ωB97M-V in C-PCM": 77.5}, {"member": "GeF₃–SiH₃", "ωB97M-V": 27.8, "PBE0-D3(BJ)": 32.3, "r²SCAN-D4": 28.3, "LC-ωPBE-D3(BJ)": 53.2, "ωB97M-V in C-PCM": 25.1}], "agreement": {"margin": 4.0, "all methods": {"on_each_member's_sign": {"agree": 4, "disagree": 0}, "on_each_pair's_order": {"agree": 6, "disagree": 0}}, "PBE0-D3(BJ) against ωB97M-V": {"on_each_member's_sign": {"agree": 4, "disagree": 0}, "on_each_pair's_order": {"agree": 6, "disagree": 0}, "mean_difference": -6.35, "mean_absolute_difference_as_percent_of_the_mean_size": 9.8, "mean_absolute_difference_in_changes_between_members_as_percent_of_their_mean_size": 17.7}, "r²SCAN-D4 against ωB97M-V": {"on_each_member's_sign": {"agree": 4, "disagree": 0}, "on_each_pair's_order": {"agree": 6, "disagree": 0}, "mean_difference": -28.8, "mean_absolute_difference_as_percent_of_the_mean_size": 33.1, "mean_absolute_difference_in_changes_between_members_as_percent_of_their_mean_size": 41.4}, "LC-ωPBE-D3(BJ) against ωB97M-V": {"on_each_member's_sign": {"agree": 4, "disagree": 0}, "on_each_pair's_order": {"agree": 6, "disagree": 0}, "mean_difference": 23.0, "mean_absolute_difference_as_percent_of_the_mean_size": 26.2, "mean_absolute_difference_in_changes_between_members_as_percent_of_their_mean_size": 16.2}, "ωB97M-V in C-PCM against ωB97M-V": {"on_each_member's_sign": {"agree": 4, "disagree": 0}, "on_each_pair's_order": {"agree": 6, "disagree": 0}, "mean_difference": 1.2, "mean_absolute_difference_as_percent_of_the_mean_size": 2.9, "mean_absolute_difference_in_changes_between_members_as_percent_of_their_mean_size": 6.2}, "CCSD(T) against ωB97M-V": {"on_each_member's_sign": {"agree": 2, "disagree": 0}, "on_each_pair's_order": {"agree": 1, "disagree": 0}, "mean_difference": 6.0, "mean_absolute_difference_as_percent_of_the_mean_size": 4.9, "mean_absolute_difference_in_changes_between_members_as_percent_of_their_mean_size": 11.0}}}, {"quantity": "the free energy of the whole reaction with the neutral reagent, between separate molecules with no explicit water at 25 °C, in kJ/mol", "methods_and_checks": ["Each cluster is a free molecule, whose name gives the bond that breaks after a dash, or as atoms 1 and 2 of its SMILES, and one step's rate isn't a film's etch rate. The functionals' values are def2-TZVPD single points by PySCF 2.15.1, in SMD water unless another continuum is named, on B3LYP-D4's structures, which a learned potential proposed, and with B3LYP-D4's vibrations. Any CCSD(T) is Psi4 1.11's DLPNO, with MP2's correction to the basis limit and ωB97M-V's solvation. The separate reactants are the cluster alone, and the etchant with its waters, each at 1 mol/L but for water, which is pure.", "Against eight measured equilibria, ωB97M-V's net reactions are 28 kJ/mol (109%) too favourable for the four in which HF replaces a borate's OH, and 6 (47%) off on average for the rest."], "members": [{"member": "GeH₃–SiH₃", "ωB97M-V": -427.3, "PBE0-D3(BJ)": -405.8, "r²SCAN-D4": -416.5, "LC-ωPBE-D3(BJ)": -420.4, "CCSD(T)": -434.1, "ωB97M-V in C-PCM": -424.4}, {"member": "GeH₂F–SiH₃", "ωB97M-V": -446.7, "PBE0-D3(BJ)": -426.1, "r²SCAN-D4": -438.1, "LC-ωPBE-D3(BJ)": -440.6, "CCSD(T)": -455.6, "ωB97M-V in C-PCM": -444.1}, {"member": "GeHF₂–SiH₃", "ωB97M-V": -441.2, "PBE0-D3(BJ)": -421.7, "r²SCAN-D4": -434.5, "LC-ωPBE-D3(BJ)": -436.9, "CCSD(T)": -451.6, "ωB97M-V in C-PCM": -439.5}, {"member": "GeF₃–SiH₃", "ωB97M-V": -400.3, "PBE0-D3(BJ)": -384.4, "r²SCAN-D4": -396.6, "LC-ωPBE-D3(BJ)": -399.8, "CCSD(T)": -413.7, "ωB97M-V in C-PCM": -401.5}], "agreement": {"margin": 4.0, "all methods": {"on_each_member's_sign": {"agree": 4, "disagree": 0}, "on_each_pair's_order": {"agree": 5, "disagree": 0, "too_close_to_tell": 1}}, "PBE0-D3(BJ) against ωB97M-V": {"on_each_member's_sign": {"agree": 4, "disagree": 0}, "on_each_pair's_order": {"agree": 6, "disagree": 0}, "mean_difference": 19.4, "mean_absolute_difference_as_percent_of_the_mean_size": 4.5, "mean_absolute_difference_in_changes_between_members_as_percent_of_their_mean_size": 11.7}, "r²SCAN-D4 against ωB97M-V": {"on_each_member's_sign": {"agree": 4, "disagree": 0}, "on_each_pair's_order": {"agree": 5, "disagree": 0, "too_close_to_tell": 1}, "mean_difference": 7.45, "mean_absolute_difference_as_percent_of_the_mean_size": 1.7, "mean_absolute_difference_in_changes_between_members_as_percent_of_their_mean_size": 15.2}, "LC-ωPBE-D3(BJ) against ωB97M-V": {"on_each_member's_sign": {"agree": 4, "disagree": 0}, "on_each_pair's_order": {"agree": 5, "disagree": 0, "too_close_to_tell": 1}, "mean_difference": 4.45, "mean_absolute_difference_as_percent_of_the_mean_size": 1.0, "mean_absolute_difference_in_changes_between_members_as_percent_of_their_mean_size": 13.7}, "CCSD(T) against ωB97M-V": {"on_each_member's_sign": {"agree": 4, "disagree": 0}, "on_each_pair's_order": {"agree": 5, "disagree": 0, "too_close_to_tell": 1}, "mean_difference": -9.88, "mean_absolute_difference_as_percent_of_the_mean_size": 2.3, "mean_absolute_difference_in_changes_between_members_as_percent_of_their_mean_size": 13.9}, "ωB97M-V in C-PCM against ωB97M-V": {"on_each_member's_sign": {"agree": 4, "disagree": 0}, "on_each_pair's_order": {"agree": 6, "disagree": 0}, "mean_difference": 1.5, "mean_absolute_difference_as_percent_of_the_mean_size": 0.5, "mean_absolute_difference_in_changes_between_members_as_percent_of_their_mean_size": 8.6}}}]}